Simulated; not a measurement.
{"material": "amorphous SiO₂/largely crystalline HfO₂ with an oxide layer of 50% B and 50% Y", "family": "dipole layers between amorphous silica and largely crystalline hafnia", "design": {"dopant": "B", "codopant": "Y", "share": 50}, "added_cations_1e14_per_cm2": {"B": 3.63, "Y": 3.63}, "method": "Learned potentials made this structure. NEP89 quenched the two films, and PET-MAD relaxed them, and then, with every mass set to 25 u, melted the middle of the stack at 5000 K, held it at 3200 K for 4.5 ps, cooled it to 1400 K in 9 ps and then to 100 K, and relaxed it. r²SCAN at 500 eV (PAW, Γ point, dipole correction) then relaxed it for up to 12 steps, towards 0.12 eV/Å. Atoms tagged 0 stayed where the potentials put them, and those tagged 2 moved as one body. The undoped stacks' and crystalline oxides' values were calculated beforehand in the DFT code, with the same PAW files. A threshold shift is the vacuum step of a blank, which is the same stack with a layer of HfO₂, less this stack's.", "check_against_measurements": "This method missed its check: for six elements, differences between mean shifts were 0.32 V off, where 0.25 was allowed and predicting no change gives 0.44. That supports a large change's direction, and not its size. The other quantities are unchecked. No measured shift was compared for B. Measured with Y alone, in other stacks: −0.14 V for 0.1 nm of its oxide, and −0.22 V for 0.7 nm (Zheng et al., IEEE Transactions on Electron Devices, 2022).", "limits": "There is no silicon channel, gate metal or fixed charge, and the layer was put at the interface by hand. The potentials have no explicit long-range electrostatics. PET-MAD's energies favour large dipoles more than r²SCAN's do, so it probably exaggerates differences between layers. The slab's free faces can set its gap. The melt's height is fixed by an assumed volume for each oxide, which the added thickness mostly repeats.", "note": "This is one small glass. Its step scatters from glass to glass by 0.6 to 1.2 V, depending on the layer, so only the mean of many is a prediction. A state's shares are as the DFT code divides it among the atoms, and another division would give other shares.", "zero_of_the_shifts": "The blank only adds HfO₂ to HfO₂, which should shift nothing, yet its vacuum step lies 0.26 ± 0.05 V from that of the stack with no layer, for an unknown cause. So the zero of these shifts is unsure by about that much, and those from the blank were mostly more negative than the measured ones. This layer's mean shift is negative from the blank and positive from the stack with no layer, so the calculation doesn't show which way it moves a threshold.", "threshold_shift_of_all_cells_V": {"mean": -0.194, "standard_error": 0.08, "cells": 128, "mean_from_the_stack_with_no_layer": 0.071}, "r2SCAN": {"vacuum_step_hafnia_less_silica_eV": -0.053, "slab_gap_eV": 3.966, "highest_filled_state_shares": {"O": 0.96, "Si": 0.0, "Hf": 0.04, "B": 0.0, "Y": 0.0}, "lowest_empty_state_shares": {"O": 0.68, "Si": 0.2, "Hf": 0.07, "B": 0.01, "Y": 0.04}, "threshold_shift_V": -1.808, "largest_force_left_eV_per_angstrom": 0.098, "dopants": {"B": {"effective_coordination_number": 2.93, "oxygen_bond_angstrom": 1.377, "share_of_its_oxygens_on_Si": 0.08, "share_of_its_oxygens_on_Hf": 1.0}, "Y": {"effective_coordination_number": 5.52, "oxygen_bond_angstrom": 2.264, "share_of_its_oxygens_on_Si": 0.32, "share_of_its_oxygens_on_Hf": 0.84}}, "Si_O_Si_bridges": 43, "oxygens_on_one_Si": 10, "O_O_bonds": 0}, "structure_from_the_learned_potentials": {"cell_angstrom": [10.5, 10.5, 29.0], "elements": "O O O O Si O Si O O O O O Si O O Si Si Si O Si Si O O O Si O Si O O Si O O O Si O O O O O Si Si O O Si O O O O O Si Si O O O O O O Si Si O Si O O O Si Si O O Si O O Si O Hf Hf O O O O O O O O O O O O Hf O O Hf Hf O O O Hf Hf O O Hf O Hf Hf O Hf Hf Hf Hf O O Hf O Hf O O O O O O O O O O Hf O O O O Hf Hf Hf Hf O O O O Hf O Hf O O Hf O O B O B O O O O Y Y O O O B O B Y O O Y O", "tags": "01001111001000010100011011110001001000001110110010001011111100011010110121211222221112211222122211121112112111222212111121112122211212222221211111111111111111111111", "positions_angstrom": [[7.958, 3.794, 7.801], [6.095, 8.437, 10.161], [5.118, 6.359, 5.501], [9.864, 5.05, 6.25], [2.889, 9.741, 9.685], [0.8, 2.837, 9.955], [3.25, 4.566, 11.094], [5.669, 0.001, 11.725], [9.252, 0.925, 7.953], [0.346, 1.408, 5.82], [4.776, 4.414, 11.693], [6.62, 9.999, 7.815], [1.799, 3.466, 8.764], [5.679, 4.941, 7.59], [5.818, 0.955, 5.642], [2.002, 7.399, 11.255], [1.825, 1.175, 6.497], [5.91, 8.875, 11.7], [1.164, 7.209, 6.708], [4.845, 2.131, 6.193], [5.746, 4.946, 5.957], [6.436, 3.786, 9.844], [6.749, 2.495, 11.966], [1.703, 10.051, 6.503], [0.933, 1.35, 10.611], [4.754, 8.155, 12.537], [8.689, 5.883, 11.962], [7.256, 5.113, 12.059], [5.318, 7.782, 7.831], [0.31, 5.913, 7.282], [3.46, 8.271, 6.156], [2.484, 4.038, 12.43], [8.858, 8.914, 8.982], [5.643, 9.071, 8.764], [2.819, 8.763, 10.957], [2.117, 8.838, 8.581], [7.311, 4.863, 5.492], [4.976, 3.59, 5.441], [1.847, 2.175, 7.785], [2.095, 8.552, 6.983], [9.616, 7.532, 9.621], [9.583, 4.886, 17.451], [7.863, 0.58, 10.414], [9.296, 1.217, 6.323], [9.878, 4.852, 11.914], [3.133, 3.783, 9.655], [4.357, 10.012, 9.082], [9.771, 6.56, 8.307], [8.592, 6.858, 10.673], [6.4, 3.652, 8.274], [5.002, 7.804, 6.231], [8.697, 2.614, 5.747], [0.52, 7.586, 10.551], [8.28, 0.032, 5.774], [10.356, 0.247, 10.157], [1.486, 0.712, 14.628], [2.743, 6.065, 10.69], [8.991, 0.04, 9.316], [7.037, 0.899, 11.81], [4.534, 6.154, 14.226], [6.719, 10.214, 6.178], [3.318, 1.574, 5.919], [5.481, 2.404, 7.703], [0.774, 1.528, 12.237], [0.197, 0.834, 13.673], [8.514, 4.124, 6.305], [2.344, 0.683, 10.166], [6.064, 8.851, 5.553], [6.318, 3.971, 11.423], [7.597, 0.588, 13.326], [1.253, 4.799, 8.014], [3.767, 7.454, 13.603], [6.28, 2.432, 21.735], [0.764, 9.567, 19.048], [7.745, 2.429, 23.128], [6.367, 6.325, 16.893], [9.065, 9.675, 18.437], [1.027, 5.932, 21.739], [1.028, 9.436, 21.735], [1.03, 2.435, 21.745], [9.003, 9.445, 21.538], [3.792, 7.686, 23.494], [7.062, 9.229, 15.396], [10.196, 0.709, 19.808], [1.256, 5.924, 18.321], [6.598, 4.177, 23.557], [3.755, 9.446, 21.539], [2.959, 6.266, 19.557], [5.246, 0.724, 19.847], [3.79, 4.184, 23.505], [5.168, 7.68, 22.029], [7.75, 5.929, 23.127], [7.301, 8.537, 12.397], [1.353, 7.684, 23.547], [9.006, 2.433, 21.546], [5.162, 0.682, 22.027], [7.478, 2.343, 14.713], [1.676, 3.36, 15.161], [6.022, 3.498, 14.338], [10.412, 0.685, 22.03], [9.67, 2.055, 14.108], [8.37, 8.932, 13.953], [2.038, 1.31, 16.444], [6.603, 7.68, 23.554], [4.504, 6.801, 16.371], [3.947, 9.831, 19.083], [7.75, 9.434, 23.124], [1.69, 2.703, 19.688], [0.02, 7.698, 19.874], [3.607, 0.203, 17.261], [2.5, 5.932, 23.124], [6.277, 9.431, 21.739], [2.498, 2.433, 23.133], [9.037, 4.184, 23.501], [2.524, 8.352, 19.118], [1.346, 0.682, 23.557], [0.043, 4.041, 19.964], [7.944, 1.223, 19.041], [4.012, 2.124, 15.701], [5.604, 4.198, 19.976], [9.037, 0.681, 23.503], [8.295, 3.314, 16.229], [2.306, 0.57, 19.551], [9.859, 5.869, 19.317], [6.594, 0.682, 23.553], [3.726, 8.341, 14.98], [3.788, 0.685, 23.501], [1.349, 4.186, 23.559], [10.415, 7.685, 22.026], [6.391, 2.415, 19.326], [1.126, 4.731, 16.592], [10.414, 4.181, 22.033], [5.148, 8.637, 17.373], [9.004, 5.935, 21.542], [9.042, 7.686, 23.495], [3.757, 5.93, 21.541], [2.499, 9.437, 23.123], [3.755, 2.437, 21.547], [5.162, 4.178, 22.033], [2.751, 4.254, 19.805], [6.279, 5.928, 21.742], [6.187, 5.863, 18.984], [5.07, 7.409, 19.908], [8.02, 6.756, 18.939], [9.573, 6.541, 14.68], [8.948, 6.78, 13.394], [8.984, 0.38, 19.11], [10.439, 5.517, 14.892], [2.286, 7.248, 12.892], [10.028, 9.893, 13.492], [1.415, 2.872, 17.669], [3.841, 4.021, 14.375], [4.98, 10.003, 15.692], [0.952, 10.358, 17.267], [9.182, 7.56, 15.52], [4.228, 5.856, 18.137], [5.152, 2.106, 16.498], [6.24, 1.349, 15.987], [8.454, 4.061, 17.353], [0.478, 3.763, 13.327], [7.577, 4.055, 18.423], [5.231, 2.627, 17.718], [7.724, 8.191, 17.257], [2.892, 5.5, 16.022]]}, "structure_after_r2SCAN": {"cell_angstrom": [10.5, 10.5, 29.0], "elements": "O O O O Si O Si O O O O O Si O O Si Si Si O Si Si O O O Si O Si O O Si O O O Si O O O O O Si Si O O Si O O O O O Si Si O O O O O O Si Si O Si O O O Si Si O O Si O O Si O Hf Hf O O O O O O O O O O O O Hf O O Hf Hf O O O Hf Hf O O Hf O Hf Hf O Hf Hf Hf Hf O O Hf O Hf O O O O O O O O O O Hf O O O O Hf Hf Hf Hf O O O O Hf O Hf O O Hf O O B O B O O O O Y Y O O O B O B Y O O Y O", "tags": "01001111001000010100011011110001001000001110110010001011111100011010110121211222221112211222122211121112112111222212111121112122211212222221211111111111111111111111", "positions_angstrom": [[7.958, 3.794, 7.801], [6.021, 8.42, 10.17], [5.118, 6.359, 5.501], [9.864, 5.05, 6.25], [2.885, 9.766, 9.668], [0.787, 2.848, 9.927], [3.259, 4.636, 11.007], [5.67, 0.058, 11.642], [9.252, 0.925, 7.953], [0.346, 1.408, 5.82], [4.756, 4.408, 11.631], [6.62, 9.999, 7.815], [1.799, 3.466, 8.764], [5.679, 4.941, 7.59], [5.818, 0.955, 5.642], [1.978, 7.426, 11.196], [1.825, 1.175, 6.497], [5.852, 8.922, 11.696], [1.164, 7.209, 6.708], [4.845, 2.131, 6.193], [5.746, 4.946, 5.957], [6.433, 3.744, 9.842], [6.838, 2.516, 11.955], [1.703, 10.051, 6.503], [0.948, 1.351, 10.557], [4.651, 8.351, 12.592], [8.628, 5.902, 11.876], [7.185, 5.173, 12.021], [5.318, 7.782, 7.831], [0.31, 5.913, 7.282], [3.46, 8.271, 6.156], [2.422, 4.125, 12.281], [8.858, 8.914, 8.982], [5.643, 9.071, 8.764], [2.751, 8.827, 10.954], [2.117, 8.838, 8.581], [7.311, 4.863, 5.492], [4.976, 3.59, 5.441], [1.847, 2.175, 7.785], [2.095, 8.552, 6.983], [9.592, 7.532, 9.603], [9.509, 4.91, 17.166], [7.879, 0.594, 10.351], [9.296, 1.217, 6.323], [9.768, 4.828, 11.733], [3.147, 3.815, 9.593], [4.357, 10.012, 9.082], [9.771, 6.56, 8.307], [8.517, 6.889, 10.603], [6.4, 3.652, 8.274], [5.002, 7.804, 6.231], [8.697, 2.614, 5.747], [0.489, 7.571, 10.52], [8.28, 0.032, 5.774], [10.393, 0.225, 10.11], [1.517, 0.706, 14.497], [2.81, 6.155, 10.592], [9.012, 0.029, 9.3], [7.063, 0.907, 11.743], [4.444, 6.19, 14.094], [6.719, 10.214, 6.178], [3.318, 1.574, 5.919], [5.481, 2.404, 7.703], [0.804, 1.533, 12.16], [0.208, 0.829, 13.583], [8.514, 4.124, 6.305], [2.37, 0.733, 10.09], [6.064, 8.851, 5.553], [6.305, 3.977, 11.422], [7.628, 0.548, 13.223], [1.253, 4.799, 8.014], [3.664, 7.498, 13.559], [6.257, 2.545, 21.424], [0.783, 9.627, 18.833], [7.722, 2.543, 22.816], [6.211, 6.337, 16.772], [9.04, 9.763, 18.223], [1.004, 6.046, 21.427], [1.005, 9.55, 21.424], [1.007, 2.549, 21.433], [8.98, 9.559, 21.226], [3.768, 7.799, 23.183], [7.04, 9.257, 15.231], [10.193, 0.853, 19.501], [1.096, 6.0, 17.969], [6.574, 4.291, 23.246], [3.731, 9.56, 21.227], [2.521, 6.247, 19.361], [5.238, 0.796, 19.542], [3.767, 4.297, 23.193], [5.144, 7.794, 21.717], [7.727, 6.042, 22.815], [7.228, 8.513, 12.359], [1.33, 7.798, 23.236], [8.983, 2.546, 21.234], [5.138, 0.796, 21.716], [7.424, 2.372, 14.513], [1.644, 3.414, 14.886], [5.948, 3.522, 14.166], [10.388, 0.798, 21.718], [9.667, 2.045, 13.977], [8.382, 8.933, 13.854], [2.049, 1.219, 16.336], [6.58, 7.793, 23.242], [4.376, 6.805, 16.284], [4.124, 9.68, 18.867], [7.727, 9.547, 22.812], [1.599, 2.662, 19.397], [0.05, 7.708, 19.584], [3.629, 0.141, 17.061], [2.477, 6.046, 22.812], [6.254, 9.545, 21.427], [2.475, 2.547, 22.821], [9.014, 4.297, 23.19], [2.52, 8.416, 18.908], [1.323, 0.796, 23.245], [-0.03, 4.16, 19.67], [7.926, 1.338, 18.727], [3.957, 2.066, 15.465], [5.51, 4.292, 19.678], [9.014, 0.795, 23.191], [8.196, 3.341, 16.017], [2.261, 0.681, 19.229], [9.71, 5.919, 19.01], [6.571, 0.796, 23.242], [3.557, 8.326, 14.96], [3.765, 0.798, 23.189], [1.326, 4.3, 23.248], [10.392, 7.798, 21.714], [6.351, 2.508, 19.05], [1.047, 4.678, 16.351], [10.391, 4.295, 21.722], [5.218, 8.73, 17.185], [8.981, 6.048, 21.23], [9.019, 7.8, 23.183], [3.734, 6.043, 21.23], [2.476, 9.55, 22.811], [3.732, 2.55, 21.235], [5.139, 4.292, 21.721], [2.64, 4.264, 19.463], [6.255, 6.041, 21.431], [6.054, 6.043, 18.866], [5.293, 7.842, 19.62], [7.936, 6.836, 18.701], [9.56, 6.571, 14.547], [8.942, 6.81, 13.26], [8.97, 0.501, 18.824], [10.423, 5.536, 14.697], [2.209, 7.259, 12.822], [10.047, 9.889, 13.364], [1.283, 2.834, 17.388], [3.773, 4.033, 14.249], [4.939, 10.012, 15.442], [0.928, 10.246, 17.007], [9.17, 7.573, 15.393], [4.061, 6.172, 18.152], [5.112, 2.114, 16.24], [6.193, 1.34, 15.738], [8.38, 4.101, 17.127], [0.424, 3.757, 13.122], [7.561, 4.122, 18.228], [5.211, 2.718, 17.417], [7.592, 8.352, 17.162], [2.917, 5.373, 15.96]]}, "run_times": ["melt and quench of 2 cells with the learned potential PET-MAD, 64 runs (164 atoms): 2,114 to 5,485 s each on 4 vCPUs (AMD EPYC, Intel Xeon).", "r²SCAN relaxation, 128 runs (164 atoms): 118 to 1,173 s each on 16 vCPUs (AMD EPYC, Intel Xeon).", "HSE06 single point, 4 runs (164 atoms): 602 to 1,145 s each on 16 vCPUs (Intel Xeon)."]}